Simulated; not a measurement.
{"formula": "ScHf3N4", "space_group": "Pm-3m", "property": "surface energy and work function", "of": {"face": "(1 1 0)", "termination": "half a plane of Hf2N2, with ScHfN2 at 1.60 Å beneath it as cut"}, "method": {"name": "r²SCAN on a slab", "program": "dft", "known_error": "In our r²SCAN tests, work functions were 0.2 eV too low on average and up to 0.7 (37 faces of 16 crystals), and five elements' mean surface energies within 21% of measurement; compounds' are untested."}, "notes": ["The surface stress is rough: in our test on one face of a metal, it went from 0.8 to 1.9 N/m with the mesh and the thickness.", "The cut leaves half of one plane on each side, and a face that ends in a whole plane can have very different values.", "The cut breaks 27.8 Hf–Hf (3.19 Å), 20.8 Hf–N (2.26 Å), 20.8 Sc–Hf (3.19 Å) and 6.9 Sc–N (2.26 Å) bonds per nm², for the two new faces together.", "The slab is bare and stoichiometric. A learned potential (PET-OMat) chose its cut and starting positions, from which r²SCAN relaxed it. A reconstruction may have been missed, and no other thickness was tried.", "The values leave out spin–orbit coupling."], "structure": {"cell": {"a": 4.513}, "sites": [["Sc", "1a", 0, 0, 0], ["Hf", "3c", 0, 0.5, 0.5], ["N", "1b", 0.5, 0.5, 0.5], ["N", "3d", 0.5, 0, 0]], "relaxed_in": "r²SCAN", "starting_structure": "a calculated one from the Alexandria database", "slab": {"atoms": 32, "thickness_A": 12.8, "surface_cell": {"a": 4.51, "b": 6.38, "gamma": 90.0}}}, "values": {"surface_energy_J_per_m2": 2.4, "work_function_eV": 2.49, "tensile_surface_stress_averaged_over_directions_N_per_m": 2.3, "outer_atoms_move_out_from_slab_middle_A": {"Hf": -0.23, "N": -0.09}}, "ground_state": {"method": "r²SCAN", "program": "dft", "energy_above_hull_meV_per_atom": 7, "magnetic_order": "none"}, "run_times": {"this_property": ["The learned potential PET-OMat, first guess at the structure, which DFT may not use (8 atoms): 10 s on 4 vCPUs (AMD EPYC).", "The learned potential PET-OMat, screening and relaxations of candidate slabs, 3 runs (at most 112 atoms): from 26 s to 41 s (both of those: 1 face) on 16 vCPUs (AMD EPYC), summing to 1.8 min.", "r²SCAN relaxation in a fixed cell (24 atoms, 64 k-points, cell with vacuum, 6 steps): 53 s on 4 vCPUs (Intel Xeon 6975P-C).", "r²SCAN single point, 2 runs: 14 s (8 atoms, 2,160 k-points) and 2.2 min (24 atoms, 144 k-points, cell with vacuum) on 4 vCPUs.", "r²SCAN relaxation in a fixed cell, 3 runs (cell with vacuum): from 48 s (32 atoms, 48 k-points, 6 steps) to 2.3 min (48 atoms, 32 k-points, 7 steps) on 16 vCPUs (AMD EPYC), summing to 5.1 min.", "r²SCAN single point, 3 runs (cell with vacuum): from 50 s (32 atoms, 108 k-points) to 2.4 min (48 atoms, 72 k-points) on 16 vCPUs (AMD EPYC), summing to 5.0 min.", "r²SCAN single point, 2 runs (8 atoms): 66 s (2,268 k-points) and 68 s (2,376 k-points) on 4 vCPUs (AMD EPYC).", "Together these used 3.5 vCPU-hours.", "These runs were for 4 cuts of its faces together."]}}